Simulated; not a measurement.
{"formula": "Rh2MnSn", "space_group": "Fm-3m", "property": "the formation energy and the cohesive energy", "method": {"name": "the RPA on formation and cohesion, starting from the crystal as relaxed in r²SCAN", "program": "VASP 6.6.1", "as_run": ["VASP calculated the energy by the RPA, with exact exchange, on r²SCAN's orbitals, for the structure that r²SCAN relaxed, and moved no atom."], "by_quantity": ["formation energy: RPA; from α-Mn and white Sn", "cohesive energy: RPA"], "in_general": "Exact exchange plus correlation in the random-phase approximation (RPA), on r²SCAN's orbitals, for the relaxed crystal, its elements and most free atoms, without vibrations. It takes metals and magnets. In our tests it missed 41 measured formation enthalpies by 0.05 eV per atom on average, and r²SCAN by 0.07. Twelve light insulators' cohesive energies were 0.1 to 0.4 eV per atom below the measurements in Goldzak et al. (2022). VASP gives the exchange and correlation energies. In a second check, our DFT code repeats them for the crystal and most elements, but no free atom. Our own scripts combine and extrapolate runs with several cutoffs, k-meshes, boxes and frozen cores.", "caveats": ["In our two tests on magnetic alloys the RPA was no surer than r²SCAN: both came within 0.02 eV per atom of CoPt's measured formation enthalpy, and bound FePt about 0.1 too strongly.", "The error is judged from the changes with the k-mesh and from tests against a second program. The cohesive energy's error also has an allowance for the free atoms, which is largest, and partly a guess, for an open d shell. Both errors leave out the RPA's own error.", "The RPA's orbitals, r²SCAN's and not PBEsol's, were chosen here partly because they matched measured energies and volumes slightly better, in tests that may have included this crystal."]}, "notes": ["VASP calculated the energy by the RPA, with exact exchange, on r²SCAN's orbitals, for the structure that r²SCAN relaxed, and moved no atom.", "In our two tests on magnetic alloys the RPA was no surer than r²SCAN: both came within 0.02 eV per atom of CoPt's measured formation enthalpy, and bound FePt about 0.1 too strongly.", "Each code has its own such shift, which cancels in a formation energy as far as the atoms keep their elements' moments.", "The exact exchange has a correction for the frozen outer core of Sn, from separate runs with and without those shells in the valence.", "The error is judged from the changes with the k-mesh and from tests against a second program. The cohesive energy's error also has an allowance for the free atoms, which is largest, and partly a guess, for an open d shell. Both errors leave out the RPA's own error. The calculations went as far as 125 k-points for Rh₂MnSn, with reduced cutoffs on the finest mesh."], "structure": {"cell": {"a": 6.253}, "sites": [["Rh", "8c", 0.25, 0.25, 0.25], ["Mn", "4a", 0, 0, 0], ["Sn", "4b", 0.5, 0.5, 0.5]], "relaxed_in": "r²SCAN", "starting_structure": "a measured one from the Crystallography Open Database"}, "values": {"formation_energy_by_the_RPA_in_eV_per_atom": "-0.64 (from α-Mn and white Sn)", "cohesive_energy_by_the_RPA_in_eV_per_atom": 4.9}, "notes_on_the_results": {"notes": ["Formation energy by the RPA: −0.64 ± 0.04 eV per atom, from fcc Rh (space group Fm-3m), α-Mn (space group I-43m) and white Sn (space group I4_1/amd), whose energies were found beforehand. That form of Mn is over our size limit for this set-up of the RPA, so its energy is taken as that of antiferromagnetic γ-Mn (space group I4/mmm), less the 64 meV per atom by which PBE puts that above it. r²SCAN makes the moments of metallic Mn too large, so the magnetic part of its energy is the RPA's on PBEsol's orbitals, which in VASP lowers the metal's energy by 0.03 eV for each Mn atom. Solid Rh and Sn are as r²SCAN+rVV10 relaxed them, and Mn as PBE did.", "r²SCAN itself gives a formation energy of −0.597 eV per atom, from antiferromagnetic δ-Mn (space group Im-3m, lower in r²SCAN than its usual form) and grey Sn (space group Fd-3m). From the RPA's forms of the elements it would give about −0.66.", "Cohesive energy by the RPA: 4.90 ± 0.14 eV per atom, from free atoms, without zero-point motion. For comparison, it gives 5.7 ± 0.3 for fcc Rh, 2.46 for α-Mn and 3.28 for white Sn, in eV per atom.", "r²SCAN itself gives a cohesive energy of 4.94 eV per atom. All of these leave out spin–orbit coupling, which lowers a free atom of Sn, whose shell is open. That alone would make a measured cohesive energy lower, by up to about 0.17 eV per atom.", "Rh₂MnSn was run with spin, in the magnetic order that it was relaxed in, and r²SCAN's orbitals give it up to 3.9 μB on an atom.", "The energy of Rh₂MnSn is lowered by an estimated 0.01 eV per atom, in step with its pure elements' when their magnetism is taken from PBEsol's orbitals, which give truer moments."], "on_the_method": {"uncertainty_of_the_calculation": {"formation energy": "0.04 eV per atom", "cohesive energy": "0.14 eV per atom"}}}, "run_times": {"this_calculation": ["Choice of k-meshes: 2 s on 4 vCPUs (AMD EPYC).", "VASP, r²SCAN ground state, 2 runs (4 atoms, spin-polarised): 26 s (3×3×3 k-mesh) and 4.7 min (18×18×18 k-mesh) on 16 vCPUs (Intel Xeon).", "VASP, RPA@r²SCAN total energy with its ground state (4 atoms, 3×3×3 k-mesh, 460 eV cutoff, all bands, 307 eV response cutoff, spin-polarised): 16 min on 32 vCPUs (AMD EPYC).", "VASP, EXX@r²SCAN energy with its ground state, 2 runs (4 atoms, 3×3×3 k-mesh, spin-polarised): 41 to 50 s each on 16 vCPUs.", "VASP, RPA@r²SCAN total energy at reduced cutoffs with its ground state, 2 runs (4 atoms, 380 eV cutoff, bands to 220 eV, 150 eV response cutoff, spin-polarised): 2.4 min (3×3×3 k-mesh) and 9.6 min (4×4×4 k-mesh) on 16 vCPUs (Intel Xeon).", "VASP, RPA@r²SCAN total energy at reduced cutoffs with its ground state (4 atoms, 5×5×5 k-mesh, 380 eV cutoff, bands to 220 eV, 150 eV response cutoff, spin-polarised): 16 min on 32 vCPUs (AMD EPYC).", "Together these used 22 vCPU-hours."]}}